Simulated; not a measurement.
{"formula": "TiPdPtCu", "space_group": "I-4m2", "property": "electric field gradients and quadrupole couplings", "method": {"name": "r²SCAN", "program": "our DFT code", "known_error": "These runs use's own PAW data, which differ from the ground state's."}, "notes": ["The gradients are for atoms at rest. Vzz is the tensor's principal value of largest size. A coupling is the size of eQVzz/h, for the isotope's tabulated quadrupole moment Q (Stone, IAEA, INDC(NDS)-0833, 2021).", "Spin–orbit coupling is left out, which can move the gradients at and beside Pt. In our tests it moved some heavy elements' by next to nothing, and Bi's in Bi₂Se₃ by over half.", "We haven't compared a gradient at Pt with measurement, so the known error doesn't cover it."], "caution": "Some of these results are doubtful; see the notes after them.", "values": {"sites": {"Ti": {"Vzz_1e21_V_per_m2": -1.28, "asymmetry": 0.0, "isotope": "49Ti", "quadrupole_coupling_size_MHz": 7.66, "highest_NQR_line_MHz": 1.64}, "Pd": {"Vzz_1e21_V_per_m2": 4.22, "asymmetry": 0.0, "isotope": "105Pd", "quadrupole_coupling_size_MHz": 67.4, "highest_NQR_line_MHz": 20.2}, "Pt": {"Vzz_1e21_V_per_m2": 4.73, "asymmetry": 0.0, "Vzz_axis": "along c"}, "Cu": {"Vzz_1e21_V_per_m2": -3.64, "asymmetry": 0.0, "isotope": "63Cu", "quadrupole_coupling_size_MHz": 19.3, "highest_NQR_line_MHz": 9.67}}}, "structure": {"cell": {"a": 3.92, "c": 7.366}, "sites": [["Ti", "2a", 0, 0, 0], ["Pd", "2c", 0, 0.5, 0.25], ["Pt", "2d", 0, 0.5, 0.75], ["Cu", "2b", 0, 0, 0.5]], "relaxed_in": "r²SCAN", "starting_structure": "a calculated one from the Alexandria database"}, "ground_state": {"method": "r²SCAN", "program": "our DFT code", "energy_above_hull_meV_per_atom": 0, "magnetic_order": "none"}, "notes_on_the_results": {"notes": ["By Löwdin's projections in our DFT code, Pt's d orbitals hold 9.01 electrons, and dxy + dx²−y² − (dxz + dyz)/2 − dz² is +0.02, with z along the axis of Vzz. These counts move charge from anions to cations, so they compare only between sites with like neighbours, and to about 0.03 electron. A positive imbalance makes Vzz more positive, but uneven p orbitals, which aren't counted, often outweigh it.", "The gradient at Pd and Pt is what is left of large parts that cancel. In our repeats of gradients over 0.3 × 10²¹ V/m² that passed our other checks, our DFT code's and VASP's sizes differed by over a quarter at 3 of 36 sites of Pd.", "At Ti, Pd and Cu, a coarser mesh of k-points may change the gradient by up to a quarter, or by 0.04 × 10²¹ V/m² where it is small."]}, "run_times": {"this_property": ["Our DFT code, r²SCAN single point with electric field gradients (4 atoms, 18,000 k-points): 3.7 min on 4 vCPUs (Intel Xeon).", "Our DFT code, r²SCAN single point with electric field gradients on a coarser k-mesh as a check (4 atoms, 6,615 k-points): 66 s on 4 vCPUs (Intel Xeon).", "Our DFT code, r²SCAN single point (4 atoms, 3,888 k-points): 42 s on 4 vCPUs (AMD EPYC).", "Together these used 22 vCPU-minutes."]}}